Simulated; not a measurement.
{"formula": "CuGaSe2", "space_group": "I-42d", "property": "an insulator's quasiparticle gap, as photoemission measures it", "method": {"name": "G₀W₀, starting from the crystal as relaxed in r²SCAN", "program": "dft", "settings": {"start": "PBE"}, "as_run": ["G₀W₀ from PBE, by the DFT code, on the structure that r²SCAN relaxed in the DFT code, with the screening's full dependence on frequency and without spin–orbit coupling or phonons."], "by_quantity": ["band gap, least direct gap: G₀W₀ from PBE"], "in_general": "One step of many-body perturbation theory corrects a starting functional's band edges for screened exchange and correlation. Excitons, phonons and spin–orbit coupling, which usually lower absorption edges, are left out. Started from r²SCAN it averaged 0.1 eV above 24 simple solids' measured gaps, and started from HSE06 0.3, scattering by 0.2. Those tests extrapolated the basis, where this calculation takes the DFT code's correction for it, and their errors needn't hold where compact d or f levels form a band edge. The DFT code calculates the quasiparticle levels. Our own scripts extrapolate them in k-points, apply the DFT code's correction for the incomplete basis, interpolate the corrections onto the crystal's denser bands, and for heavy atoms may estimate spin–orbit coupling from its effect in r²SCAN.", "caveats": ["One step of GW depends on its start. From PBE it usually leaves gaps too narrow, most with shallow filled d levels, or where it more than doubles PBE's gap."]}, "notes": ["G₀W₀ from PBE, by the DFT code, on the structure that r²SCAN relaxed in the DFT code, with the screening's full dependence on frequency and without spin–orbit coupling or phonons."], "caution": "Some of these results are doubtful; see the notes after them.", "structure": {"cell": {"a": 5.608, "c": 11.097}, "sites": [["Cu", "4a", 0, 0, 0], ["Ga", "4b", 0, 0, 0.5], ["Se", "8d", 0.2464, 0.25, 0.125]], "relaxed_in": "r²SCAN", "starting_structure": "a measured one from the Crystallography Open Database"}, "values": {"band_gap_by_G₀W₀_from_PBE_in_eV": 1.1, "least_direct_gap_by_G₀W₀_from_PBE_in_eV": 1.1, "excess_of_the_least_direct_gap_over_the_band_gap_by_G₀W₀_from_PBE_in_eV": 0}, "notes_on_the_results": {"notes": ["Band gap by G₀W₀: 1.10 eV, direct, at Γ.", "In PBE, G₀W₀'s two edge states lie 0.18 eV apart. With bare exact exchange in place of PBE's exchange and correlation they would lie 8.7 eV apart, so screening takes back 7.6 eV. The quasiparticles' weights Z are 0.67 at the top and 0.73 at the bottom.", "Convergence: 75 k-points, with the screening and the empty bands cut off at 100 eV, give an unconverged 0.75 eV between the final edge states. Extrapolating the mesh, from 32 and 75 points, changes that by +0.03 eV. The DFT code's own correction for the incomplete basis, taken from two further runs on that finer mesh, one without it and one with it and with the program's own choice of bands and screening cutoff, changes those states' separation by +0.32 eV. The numerical error is about ±0.25 eV, mostly from the basis. That error's share from the basis isn't measured for this crystal, but is taken as 40% of the correction, and at least 0.25 eV.", "So narrow a gap in PBE screens too strongly, and one step of GW from it is unreliable. The compact d levels of Cu converge very slowly with the basis in GW, so where they form a band edge, the gap rests on the DFT code's correction for that basis, and may be off by a few tenths of an eV. Spin–orbit coupling narrows r²SCAN's gap by 0.03 eV."], "on_the_method": {"caveats": ["So narrow a gap in PBE screens too strongly, and one step of GW from it is unreliable. The compact d levels of Cu converge very slowly with the basis in GW, so where they form a band edge, the gap rests on the DFT code's correction for that basis, and may be off by a few tenths of an eV.", "The numerical error is about ±0.25 eV, mostly from the basis. That error's share from the basis isn't measured for this crystal, but is taken as 40% of the correction, and at least 0.25 eV."], "uncertainty_of_the_calculation": {"band gap": "0.25 eV"}}}, "run_times": {"this_calculation": ["G₀W₀@PBE quasiparticle energies with their ground state (8 atoms, 32 k-points, 460 bands, 100 eV screening cutoff): 3.0 min on 4 vCPUs (AMD EPYC).", "G₀W₀@PBE quasiparticle energies with their ground state (8 atoms, 75 k-points, 460 bands, 100 eV screening cutoff): 8.6 min on 16 vCPUs (Intel Xeon).", "G₀W₀@PBE quasiparticle energies without the basis correction, with their ground state (8 atoms, 75 k-points, 460 bands, 100 eV screening cutoff): 2.9 min on 4 vCPUs (Intel Xeon).", "G₀W₀@PBE quasiparticle energies with the basis correction, with their ground state (8 atoms, 75 k-points, 308 bands, 100 eV screening cutoff): 3.4 min on 4 vCPUs (Intel Xeon).", "r²SCAN single point with band energies, 2 runs (8 atoms, 147 k-points): 8 s (bands at 1 k-point) and 10 s (bands at 11 k-points) on 4 vCPUs (Intel Xeon).", "r²SCAN+SOC single point with band energies (8 atoms, 5×5×5 k-mesh, with a search for the band edges over many further k-points): 2.2 min on 16 vCPUs (Intel Xeon).", "Together these used 3.5 vCPU-hours."]}}